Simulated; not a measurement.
{"material": "amorphous Al₀.₈Si₀.₂O₁.₆ on Si₃Ge", "family": "amorphous insulators on silicon, germanium and other cubic channels", "design": {"channel": "Si3Ge", "host": "Al", "guest": "Si", "share": 0.2, "nitrogen": 0}, "what": "one periodic stack of amorphous Al₀.₈Si₀.₂O₁.₆ and Si₃Ge(001), with two interfaces", "formula": "Al44Ge24O104Si75", "method": "A stack is periodic, with two abrupt interfaces on Si₃Ge(001), and has no native oxide, interlayer, hydrogen or fixed charge. The insulator has just enough extra anions to take the electrons of the faces' cut bonds. The channel is an unstrained, ordered cell of eight atoms, and not a random alloy. The insulator was melted and quenched between the faces by the learned potential PET-MAD, with every mass set to 25 u, under restraints that keep the channel whole, its back bonds free of anions, the anions apart and the film unpolarised. Then r²SCAN relaxed it for up to about eight steps at one k-point, with the channel's inner planes held, and lined up the two sides by the potentials at their atoms. The insulator's edges are medians over 6 cells of the glass alone, which PET-MAD quenched and r²SCAN relaxed. They are from PBE0 with 1/ε∞ of exact exchange, in one snapshot of PET-MAD's zero-point and 300 K vibrations. The channel's edges are HSE06's at r²SCAN's lattice, with the valence edge raised as spin–orbit coupling raises r²SCAN's. The code is our DFT code, but for the channel's lattice and spin–orbit shift and the glass's ε∞, which are VASP's.", "check_against_measurements": {"summary": "This method failed its check, against internal photoemission from one group on 12 channels and photoemission from seven groups on silicon. Between channels, a change in the insulator's conduction edge over the channel's valence edge was 0.68 eV off (root mean square), where 0.5 was allowed and predicting no change gives 0.70. A change of insulator was 0.69 eV off for electrons, against 0.64, and 0.87 for holes, against 0.92. Without silica, both were about twice as far off as predicting no change. Against internal photoemission, the conduction edges of insulators other than silica lay 0.5 eV too low on silicon, on average, and 0.5 eV too high on germanium. Barriers for holes were 0.7 eV too high on average, and Al₂O₃'s and HfO₂'s on silicon 0.9 to 2.3 eV too high. Nine of the alloy channels weren't compared, SiGe among them. The channel's gap, which the barrier for electrons subtracts, is unchecked, as are the density, the permittivity and the bonds.", "properties": {}}, "caveats": ["The potential feels no long-range field, and it sets where the ions near the interface end up, and so the interface's dipole. Melting eight pairs again in r²SCAN moved their mean barriers by up to 0.7 eV, and the standard errors leave that out.", "A stack has a gap if r²SCAN gives it over 0.3 eV at its one k-point. The others are averaged in, and the mean is unsound if they are the majority.", "By our own rule, a cell is partly crystallised if its cations' strongest Bragg peak is over half a perfect crystal's. Glassy ones have 0.15 to 0.4 of it, and some lie between.", "The hybrid's gaps of these glasses can miss those of real films by about 2 eV either way. Silica's is 9.9 eV against a measured 8.9 (Afanas'ev and Stesmans, 2000)."], "against_photoemission": "This very pair wasn't compared. In the check's Al₂O₃ on Si, the insulator's conduction edge over the channel's valence edge is 1.37 eV below the median of 4 series of measurements (whose values span 0.6 eV), and the barrier for holes is 1.87 eV above the median of 6 series of measurements (whose values span 1.0 eV). This design may miss by another amount.", "this_stack": {"electron_barrier_ev": null, "hole_barrier_ev": null, "r2scan_gap_at_one_k_point_ev": 0.949}, "mean_of_all_stacks": {"electron_barrier_ev": null, "hole_barrier_ev": null, "percent_with_a_gap": 100.0}, "partly_crystallised": false, "strongest_bragg_peak_of_the_cations": 0.24, "mean_atom_of_the_channel_faces": {"bonds_to_insulator_anions": 2.062, "bonds_to_insulator_cations": 0.062, "bonds_along_the_face": 0.0, "share_with_under_four_bonds": 0.0}, "largest_force_left_ev_angstrom": 0.407, "quench_ps": 13.8, "structure_from_learned_potential": {"lattice_angstrom": [[10.99, 0.0, 0.0], [0.0, 10.99, 0.0], [0.0, 0.0, 32.401]], "sites_fractional": [["Si", 0.0152, 0.022, 0.4327], ["Si", 0.2292, 0.223, 0.4286], ["Si", 0.0186, 0.5233, 0.4228], ["Si", 0.2267, 0.72, 0.427], ["Si", 0.5115, 0.0287, 0.4286], ["Si", 0.7339, 0.2131, 0.4232], ["Si", 0.5126, 0.5097, 0.423], ["Si", 0.7184, 0.7189, 0.4246], ["Ge", 0.1234, 0.369, 0.385], ["Si", 0.3743, 0.1288, 0.3837], ["Ge", 0.1173, 0.8703, 0.3882], ["Si", 0.3695, 0.6203, 0.3829], ["Ge", 0.6255, 0.3656, 0.3834], ["Si", 0.8775, 0.1133, 0.3828], ["Ge", 0.6132, 0.8728, 0.3861], ["Si", 0.8733, 0.6288, 0.3825], ["Si", 0.9965, 0.2469, 0.3407], ["Ge", 0.2481, 0.9963, 0.3421], ["Si", 0.9974, 0.7525, 0.3404], ["Ge", 0.248, 0.4947, 0.3397], ["Si", 0.4969, 0.2486, 0.3395], ["Ge", 0.7466, 0.9924, 0.3404], ["Si", 0.494, 0.7479, 0.3405], ["Ge", 0.7511, 0.4975, 0.34], ["Si", 0.1236, 0.1264, 0.2968], ["Si", 0.3764, 0.3736, 0.2968], ["Si", 0.1236, 0.6264, 0.2968], ["Si", 0.3764, 0.8736, 0.2968], ["Si", 0.6236, 0.1264, 0.2968], ["Si", 0.8764, 0.3736, 0.2968], ["Si", 0.6236, 0.6264, 0.2968], ["Si", 0.8764, 0.8736, 0.2968], ["Si", 0.9986, 0.0014, 0.2553], ["Si", 0.2514, 0.2486, 0.2553], ["Si", 0.9986, 0.5014, 0.2553], ["Si", 0.2514, 0.7486, 0.2553], ["Si", 0.4986, 0.0014, 0.2553], ["Si", 0.7514, 0.2486, 0.2553], ["Si", 0.4986, 0.5014, 0.2553], ["Si", 0.7514, 0.7486, 0.2553], ["Ge", 0.1236, 0.3736, 0.2129], ["Si", 0.3764, 0.1264, 0.2129], ["Ge", 0.1236, 0.8736, 0.2129], ["Si", 0.3764, 0.6264, 0.2129], ["Ge", 0.6236, 0.3736, 0.2129], ["Si", 0.8764, 0.1264, 0.2129], ["Ge", 0.6236, 0.8736, 0.2129], ["Si", 0.8764, 0.6264, 0.2129], ["Si", 0.9986, 0.2486, 0.1696], ["Ge", 0.2514, 0.0014, 0.1696], ["Si", 0.9986, 0.7486, 0.1696], ["Ge", 0.2514, 0.5014, 0.1696], ["Si", 0.4986, 0.2486, 0.1696], ["Ge", 0.7514, 0.0014, 0.1696], ["Si", 0.4986, 0.7486, 0.1696], ["Ge", 0.7514, 0.5014, 0.1696], ["Si", 0.1236, 0.1264, 0.1272], ["Si", 0.3764, 0.3736, 0.1272], ["Si", 0.1236, 0.6264, 0.1272], ["Si", 0.3764, 0.8736, 0.1272], ["Si", 0.6236, 0.1264, 0.1272], ["Si", 0.8764, 0.3736, 0.1272], ["Si", 0.6236, 0.6264, 0.1272], ["Si", 0.8764, 0.8736, 0.1272], ["Si", 0.0004, 0.0006, 0.0865], ["Si", 0.2478, 0.2539, 0.0847], ["Si", 0.0002, 0.5059, 0.0843], ["Si", 0.2538, 0.7462, 0.085], ["Si", 0.4996, 0.0033, 0.0872], ["Si", 0.7516, 0.248, 0.0859], ["Si", 0.5003, 0.5031, 0.0853], ["Si", 0.7537, 0.7492, 0.0839], ["Ge", 0.1226, 0.3812, 0.0402], ["Si", 0.3835, 0.1315, 0.0456], ["Ge", 0.1153, 0.8631, 0.0441], ["Si", 0.3777, 0.624, 0.0418], ["Ge", 0.6311, 0.3785, 0.0443], ["Si", 0.8834, 0.1311, 0.0448], ["Ge", 0.6235, 0.8812, 0.0446], ["Si", 0.901, 0.6489, 0.0406], ["Si", 0.9991, 0.2487, 0.9981], ["Ge", 0.2293, 0.025, 0.0067], ["Si", 0.989, 0.773, 0.9765], ["Ge", 0.2686, 0.483, 0.9937], ["Si", 0.4893, 0.2693, 0.0029], ["Ge", 0.7802, 0.9843, 0.0018], ["Si", 0.4909, 0.7679, 0.0018], ["Ge", 0.7868, 0.4918, 0.005], ["O", 0.0939, 0.4117, 0.5899], ["O", 0.5778, 0.2581, 0.7409], ["O", 0.262, 0.4041, 0.7022], ["Al", 0.4219, 0.4015, 0.6628], ["O", 0.8865, 0.3375, 0.6159], ["Al", 0.3807, 0.8667, 0.4978], ["O", 0.9575, 0.4967, 0.8101], ["O", 0.2807, 0.2628, 0.4732], ["O", 0.3917, 0.8354, 0.9731], ["Al", 0.3671, 0.541, 0.9251], ["Al", 0.9348, 0.4418, 0.5733], ["O", 0.8248, 0.8402, 0.6146], ["O", 0.1256, 0.7998, 0.9611], ["Al", 0.959, 0.8154, 0.7503], ["O", 0.1247, 0.1209, 0.4378], ["Al", 0.2197, 0.7153, 0.7754], ["O", 0.0436, 0.8307, 0.6156], ["O", 0.5189, 0.2881, 0.5286], ["O", 0.3317, 0.2139, 0.5679], ["O", 0.2887, 0.776, 0.4674], ["O", 0.816, 0.2577, 0.4627], ["O", 0.7283, 0.0551, 0.9568], ["O", 0.4215, 0.8047, 0.6843], ["O", 0.9797, 0.7523, 0.6934], ["O", 0.0017, 0.5055, 0.7284], ["O", 0.7152, 0.2874, 0.6727], ["O", 0.1456, 0.657, 0.5712], ["O", 0.1141, 0.0827, 0.8801], ["Si", 0.8505, 0.3833, 0.4866], ["Al", 0.0057, 0.0924, 0.7084], ["Al", 0.4292, 0.9415, 0.7786], ["O", 0.0619, 0.5138, 0.6565], ["O", 0.8886, 0.3727, 0.9846], ["Si", 0.829, 0.2375, 0.649], ["O", 0.6165, 0.8984, 0.6357], ["Al", 0.2833, 0.3164, 0.8818], ["Al", 0.2441, 0.2484, 0.689], ["O", 0.6131, 0.6161, 0.4325], ["O", 0.1899, 0.4138, 0.8485], ["O", 0.295, 0.6787, 0.9132], ["O", 0.0693, 0.6607, 0.8654], ["O", 0.0535, 0.9497, 0.7381], ["Al", 0.205, 0.0118, 0.7537], ["O", 0.9824, 0.9902, 0.6634], ["O", 0.5512, 0.4793, 0.6904], ["Al", 0.2759, 0.7512, 0.578], ["O", 0.0084, 0.2491, 0.8325], ["O", 0.5027, 0.5408, 0.9502], ["O", 0.2396, 0.0122, 0.9501], ["O", 0.6595, 0.7456, 0.711], ["O", 0.8193, 0.9022, 0.764], ["O", 0.3758, 0.3567, 0.9976], ["Al", 0.0402, 0.3444, 0.6402], ["O", 0.2897, 0.6736, 0.8245], ["Si", 0.6549, 0.1573, 0.9309], ["Al", 0.6639, 0.3748, 0.7137], ["O", 0.2095, 0.2818, 0.9257], ["Al", 0.8725, 0.5057, 0.7635], ["Al", 0.2843, 0.5077, 0.8156], ["O", 0.6258, 0.1212, 0.4401], ["O", 0.3772, 0.0667, 0.7457], ["O", 0.5246, 0.7862, 0.5043], ["O", 0.9524, 0.8174, 0.534], ["Al", 0.6918, 0.7892, 0.7658], ["O", 0.4044, 0.241, 0.6802], ["O", 0.5604, 0.2638, 0.8295], ["O", 0.7215, 0.1166, 0.7966], ["O", 0.6165, 0.7175, 0.9802], ["Al", 0.1352, 0.1461, 0.9343], ["O", 0.5619, 0.8997, 0.753], ["Al", 0.3567, 0.3, 0.5165], ["Al", 0.5581, 0.8718, 0.6981], ["O", 0.9677, 0.9972, 0.4797], ["Si", 0.8405, 0.0472, 0.7809], ["Si", 0.9096, 0.9559, 0.524], ["O", 0.4731, 0.4492, 0.4673], ["O", 0.3429, 0.1747, 0.8651], ["O", 0.4083, 0.66, 0.5788], ["Al", 0.2664, 0.8468, 0.9381], ["O", 0.3048, 0.4677, 0.6239], ["O", 0.9505, 0.4431, 0.8947], ["Si", 0.6922, 0.7862, 0.6105], ["O", 0.2863, 0.8668, 0.7683], ["O", 0.9606, 0.2288, 0.6737], ["O", 0.9143, 0.5919, 0.5865], ["Al", 0.4846, 0.1507, 0.7168], ["O", 0.6529, 0.4914, 0.8455], ["Si", 0.285, 0.7624, 0.6793], ["Al", 0.5818, 0.4242, 0.5058], ["O", 0.8472, 0.6661, 0.8574], ["O", 0.2518, 0.6986, 0.6354], ["O", 0.6343, 0.6851, 0.8999], ["Al", 0.2413, 0.3324, 0.5904], ["Al", 0.5171, 0.4194, 0.8427], ["O", 0.7512, 0.392, 0.7612], ["Al", 0.9423, 0.5875, 0.6858], ["Al", 0.9649, 0.6603, 0.8193], ["Al", 0.0278, 0.3992, 0.8466], ["O", 0.9371, 0.6703, 0.9461], ["O", 0.661, 0.7665, 0.562], ["O", 0.3107, 0.4261, 0.5477], ["O", 0.9834, 0.2195, 0.9458], ["Al", 0.4964, 0.1311, 0.8528], ["O", 0.4249, 0.9995, 0.8286], ["O", 0.7259, 0.4564, 0.4913], ["O", 0.6375, 0.7349, 0.8105], ["O", 0.5523, 0.5264, 0.5459], ["O", 0.1184, 0.1429, 0.9937], ["O", 0.063, 0.7539, 0.7871], ["O", 0.5842, 0.0935, 0.8938], ["Al", 0.5311, 0.683, 0.5453], ["O", 0.7835, 0.0943, 0.6346], ["O", 0.4947, 0.3735, 0.6117], ["O", 0.2317, 0.672, 0.7156], ["O", 0.899, 0.8887, 0.9814], ["O", 0.8556, 0.6745, 0.7675], ["O", 0.9378, 0.0276, 0.8188], ["O", 0.7441, 0.2653, 0.9161], ["Al", 0.2178, 0.7256, 0.8689], ["O", 0.4425, 0.9912, 0.4709], ["Al", 0.1669, 0.5153, 0.7234], ["Al", 0.4893, 0.2383, 0.5806], ["O", 0.5624, 0.1222, 0.6054], ["Al", 0.6535, 0.6098, 0.6815], ["O", 0.1237, 0.6172, 0.4401], ["O", 0.7617, 0.965, 0.522], ["O", 0.249, 0.8814, 0.8808], ["Al", 0.6847, 0.6451, 0.851], ["O", 0.4201, 0.4492, 0.8024], ["O", 0.1736, 0.0624, 0.8078], ["Si", 0.0503, 0.1108, 0.8351], ["O", 0.9485, 0.0364, 0.5652], ["O", 0.1607, 0.1425, 0.7181], ["O", 0.179, 0.2615, 0.639], ["O", 0.9064, 0.3567, 0.5313], ["O", 0.7593, 0.7675, 0.4694], ["O", 0.1942, 0.8808, 0.6784], ["O", 0.5775, 0.0451, 0.6865], ["Al", 0.8767, 0.3364, 0.9295], ["Al", 0.4239, 0.4959, 0.5797], ["O", 0.792, 0.5361, 0.693], ["O", 0.4007, 0.4295, 0.8853], ["O", 0.6479, 0.6639, 0.632], ["Al", 0.2698, 0.0269, 0.8548], ["Al", 0.6821, 0.8372, 0.5088], ["Si", 0.6338, 0.0484, 0.6387], ["Al", 0.9941, 0.7243, 0.5737], ["Si", 0.6249, 0.6171, 0.9426], ["Al", 0.1673, 0.56, 0.6154], ["O", 0.1929, 0.546, 0.7743], ["O", 0.9523, 0.4619, 0.4624], ["O", 0.3168, 0.8694, 0.5475], ["O", 0.7398, 0.5259, 0.9531], ["Al", 0.9147, 0.9707, 0.6117], ["O", 0.5499, 0.2149, 0.9619], ["Si", 0.0541, 0.8578, 0.6646], ["Al", 0.6648, 0.2622, 0.7881], ["Al", 0.9428, 0.6101, 0.8977], ["O", 0.8896, 0.1254, 0.7425]]}, "structure_after_r2scan": {"lattice_angstrom": [[10.99, 0.0, 0.0], [0.0, 10.99, 0.0], [0.0, 0.0, 32.401]], "sites_fractional": [["Si", 0.018, 0.0222, 0.4291], ["Si", 0.2296, 0.224, 0.4252], ["Si", 0.0206, 0.5229, 0.4219], ["Si", 0.2282, 0.7203, 0.425], ["Si", 0.5135, 0.0305, 0.4271], ["Si", 0.7366, 0.2133, 0.4221], ["Si", 0.5138, 0.5103, 0.4209], ["Si", 0.7203, 0.718, 0.4236], ["Ge", 0.1224, 0.37, 0.3837], ["Si", 0.3761, 0.1292, 0.3826], ["Ge", 0.1188, 0.8701, 0.3868], ["Si", 0.3705, 0.6207, 0.382], ["Ge", 0.6273, 0.3657, 0.383], ["Si", 0.8778, 0.1139, 0.3817], ["Ge", 0.6145, 0.8728, 0.386], ["Si", 0.875, 0.6284, 0.3825], ["Si", 0.9965, 0.2469, 0.3397], ["Ge", 0.2492, 0.9973, 0.341], ["Si", 0.9973, 0.7518, 0.3396], ["Ge", 0.2485, 0.4956, 0.3388], ["Si", 0.4982, 0.2491, 0.3388], ["Ge", 0.7467, 0.9927, 0.3397], ["Si", 0.4949, 0.7483, 0.34], ["Ge", 0.7523, 0.4984, 0.3395], ["Si", 0.1236, 0.1264, 0.2968], ["Si", 0.3764, 0.3736, 0.2968], ["Si", 0.1236, 0.6264, 0.2968], ["Si", 0.3764, 0.8736, 0.2968], ["Si", 0.6236, 0.1264, 0.2968], ["Si", 0.8764, 0.3736, 0.2968], ["Si", 0.6236, 0.6264, 0.2968], ["Si", 0.8764, 0.8736, 0.2968], ["Si", 0.9986, 0.0014, 0.2553], ["Si", 0.2514, 0.2486, 0.2553], ["Si", 0.9986, 0.5014, 0.2553], ["Si", 0.2514, 0.7486, 0.2553], ["Si", 0.4986, 0.0014, 0.2553], ["Si", 0.7514, 0.2486, 0.2553], ["Si", 0.4986, 0.5014, 0.2553], ["Si", 0.7514, 0.7486, 0.2553], ["Ge", 0.1236, 0.3736, 0.2129], ["Si", 0.3764, 0.1264, 0.2129], ["Ge", 0.1236, 0.8736, 0.2129], ["Si", 0.3764, 0.6264, 0.2129], ["Ge", 0.6236, 0.3736, 0.2129], ["Si", 0.8764, 0.1264, 0.2129], ["Ge", 0.6236, 0.8736, 0.2129], ["Si", 0.8764, 0.6264, 0.2129], ["Si", 0.9986, 0.2486, 0.1696], ["Ge", 0.2514, 0.0014, 0.1696], ["Si", 0.9986, 0.7486, 0.1696], ["Ge", 0.2514, 0.5014, 0.1696], ["Si", 0.4986, 0.2486, 0.1696], ["Ge", 0.7514, 0.0014, 0.1696], ["Si", 0.4986, 0.7486, 0.1696], ["Ge", 0.7514, 0.5014, 0.1696], ["Si", 0.1236, 0.1264, 0.1272], ["Si", 0.3764, 0.3736, 0.1272], ["Si", 0.1236, 0.6264, 0.1272], ["Si", 0.3764, 0.8736, 0.1272], ["Si", 0.6236, 0.1264, 0.1272], ["Si", 0.8764, 0.3736, 0.1272], ["Si", 0.6236, 0.6264, 0.1272], ["Si", 0.8764, 0.8736, 0.1272], ["Si", 0.9973, 0.9993, 0.084], ["Si", 0.2466, 0.2556, 0.0849], ["Si", 0.0018, 0.5041, 0.0842], ["Si", 0.257, 0.7417, 0.0849], ["Si", 0.4982, 0.0051, 0.0874], ["Si", 0.7505, 0.2495, 0.0853], ["Si", 0.5014, 0.5021, 0.0856], ["Si", 0.7494, 0.7521, 0.0846], ["Ge", 0.122, 0.3793, 0.0389], ["Si", 0.3891, 0.1414, 0.0463], ["Ge", 0.1448, 0.8806, 0.0424], ["Si", 0.3793, 0.6202, 0.0416], ["Ge", 0.6312, 0.3811, 0.0424], ["Si", 0.8779, 0.1311, 0.0429], ["Ge", 0.6198, 0.884, 0.0444], ["Si", 0.8904, 0.6431, 0.0422], ["Si", 0.9961, 0.2475, 0.9976], ["Ge", 0.2434, 0.0408, 0.0049], ["Si", 0.9699, 0.7592, 0.9857], ["Ge", 0.2726, 0.4806, 0.9948], ["Si", 0.4916, 0.2715, 0.0018], ["Ge", 0.7723, 0.9863, 0.0009], ["Si", 0.4919, 0.7643, 0.0032], ["Ge", 0.7829, 0.494, 0.0026], ["O", 0.1027, 0.4134, 0.5912], ["O", 0.5779, 0.2652, 0.7387], ["O", 0.1847, 0.3792, 0.6997], ["Al", 0.4423, 0.3949, 0.6552], ["O", 0.897, 0.3399, 0.6171], ["Al", 0.3831, 0.8667, 0.4953], ["O", 0.9527, 0.4987, 0.8099], ["O", 0.2807, 0.2667, 0.4698], ["O", 0.3971, 0.8331, 0.9724], ["Al", 0.3564, 0.543, 0.9275], ["Al", 0.9433, 0.4348, 0.5731], ["O", 0.8224, 0.8442, 0.6124], ["O", 0.1149, 0.8004, 0.9904], ["Al", 0.95, 0.8134, 0.75], ["O", 0.1266, 0.1214, 0.4359], ["Al", 0.2145, 0.7128, 0.7749], ["O", 0.042, 0.8229, 0.6145], ["O", 0.5228, 0.2885, 0.5241], ["O", 0.3358, 0.212, 0.5629], ["O", 0.2886, 0.7778, 0.4656], ["O", 0.8225, 0.255, 0.4612], ["O", 0.7293, 0.0434, 0.9521], ["O", 0.4178, 0.8055, 0.6836], ["O", 0.969, 0.7518, 0.6923], ["O", 0.9859, 0.5145, 0.728], ["O", 0.72, 0.2937, 0.6719], ["O", 0.1529, 0.6531, 0.5701], ["O", 0.1069, 0.0787, 0.8787], ["Si", 0.8586, 0.3787, 0.486], ["Al", 0.002, 0.0866, 0.7063], ["Al", 0.4242, 0.9448, 0.7771], ["O", 0.0549, 0.5257, 0.6544], ["O", 0.8873, 0.3758, 0.9828], ["Si", 0.8338, 0.2399, 0.6486], ["O", 0.6167, 0.9021, 0.6365], ["Al", 0.2737, 0.3179, 0.8816], ["Al", 0.2361, 0.2371, 0.6855], ["O", 0.6154, 0.6147, 0.4317], ["O", 0.1802, 0.4106, 0.8469], ["O", 0.2784, 0.6845, 0.9162], ["O", 0.0639, 0.6615, 0.8652], ["O", 0.0458, 0.9433, 0.7365], ["Al", 0.1968, 0.0069, 0.7524], ["O", 0.9814, 0.9866, 0.6604], ["O", 0.55, 0.4798, 0.6863], ["Al", 0.282, 0.7481, 0.5771], ["O", 0.9992, 0.2471, 0.8315], ["O", 0.5034, 0.5449, 0.9435], ["O", 0.2325, 0.004, 0.9489], ["O", 0.6531, 0.7476, 0.71], ["O", 0.8117, 0.9046, 0.7623], ["O", 0.3787, 0.3529, 0.9879], ["Al", 0.0539, 0.3482, 0.645], ["O", 0.2816, 0.6726, 0.8247], ["Si", 0.6536, 0.1519, 0.93], ["Al", 0.6691, 0.3831, 0.7121], ["O", 0.1975, 0.2768, 0.9239], ["Al", 0.8643, 0.5117, 0.7647], ["Al", 0.2763, 0.5066, 0.8159], ["O", 0.6279, 0.1227, 0.4392], ["O", 0.3751, 0.0693, 0.744], ["O", 0.5264, 0.785, 0.5013], ["O", 0.9574, 0.8162, 0.5328], ["Al", 0.6857, 0.7919, 0.765], ["O", 0.3981, 0.2555, 0.6811], ["O", 0.5535, 0.2694, 0.8283], ["O", 0.716, 0.1211, 0.7942], ["O", 0.6162, 0.7122, 0.9809], ["Al", 0.1249, 0.1414, 0.9337], ["O", 0.5572, 0.9031, 0.7516], ["Al", 0.3609, 0.306, 0.5117], ["Al", 0.5538, 0.8759, 0.6969], ["O", 0.9724, 0.9911, 0.4762], ["Si", 0.8343, 0.0487, 0.7792], ["Si", 0.9144, 0.9539, 0.5206], ["O", 0.4746, 0.4492, 0.4656], ["O", 0.336, 0.1779, 0.8637], ["O", 0.4123, 0.655, 0.5776], ["Al", 0.2753, 0.8462, 0.9384], ["O", 0.3137, 0.4605, 0.6246], ["O", 0.9449, 0.4421, 0.8941], ["Si", 0.69, 0.792, 0.6092], ["O", 0.2814, 0.8657, 0.7667], ["O", 0.9641, 0.226, 0.6739], ["O", 0.9178, 0.5869, 0.5818], ["Al", 0.4811, 0.1582, 0.7163], ["O", 0.6407, 0.5015, 0.8461], ["Si", 0.2829, 0.7576, 0.6788], ["Al", 0.5881, 0.4252, 0.5026], ["O", 0.8423, 0.666, 0.8579], ["O", 0.2572, 0.6949, 0.6341], ["O", 0.6342, 0.7023, 0.8998], ["Al", 0.2427, 0.3242, 0.5875], ["Al", 0.5076, 0.4252, 0.8426], ["O", 0.7465, 0.3977, 0.7615], ["Al", 0.9317, 0.5885, 0.6838], ["Al", 0.9609, 0.6617, 0.8205], ["Al", 0.019, 0.3973, 0.8463], ["O", 0.9637, 0.6778, 0.9448], ["O", 0.6549, 0.7757, 0.561], ["O", 0.313, 0.425, 0.5461], ["O", 0.9759, 0.2154, 0.9452], ["Al", 0.4899, 0.1356, 0.8516], ["O", 0.418, 0.0042, 0.8269], ["O", 0.7342, 0.4526, 0.4904], ["O", 0.6314, 0.7403, 0.81], ["O", 0.5558, 0.5281, 0.5425], ["O", 0.1166, 0.1408, 0.9915], ["O", 0.0568, 0.7506, 0.786], ["O", 0.5785, 0.0961, 0.892], ["Al", 0.5317, 0.6847, 0.5429], ["O", 0.7797, 0.1013, 0.6346], ["O", 0.5052, 0.3668, 0.6056], ["O", 0.2282, 0.6652, 0.7143], ["O", 0.8873, 0.8802, 0.9836], ["O", 0.8459, 0.6786, 0.7678], ["O", 0.9308, 0.0259, 0.8173], ["O", 0.7408, 0.2624, 0.9152], ["Al", 0.2112, 0.7276, 0.8691], ["O", 0.4451, 0.9926, 0.4698], ["Al", 0.1477, 0.5122, 0.724], ["Al", 0.4934, 0.2305, 0.5744], ["O", 0.5607, 0.1175, 0.6026], ["Al", 0.6469, 0.6147, 0.6795], ["O", 0.1261, 0.617, 0.4385], ["O", 0.7667, 0.9644, 0.5191], ["O", 0.2478, 0.8823, 0.8801], ["Al", 0.6785, 0.6539, 0.8513], ["O", 0.4128, 0.4521, 0.8014], ["O", 0.1661, 0.0618, 0.8062], ["Si", 0.0427, 0.109, 0.834], ["O", 0.9551, 0.0339, 0.5618], ["O", 0.1604, 0.1246, 0.714], ["O", 0.182, 0.2468, 0.6338], ["O", 0.9137, 0.3497, 0.5309], ["O", 0.7616, 0.7632, 0.4689], ["O", 0.1892, 0.873, 0.6776], ["O", 0.57, 0.0531, 0.6847], ["Al", 0.8724, 0.3343, 0.9292], ["Al", 0.4293, 0.4926, 0.5761], ["O", 0.781, 0.5359, 0.6918], ["O", 0.3858, 0.4365, 0.8839], ["O", 0.6473, 0.6681, 0.63], ["Al", 0.2643, 0.029, 0.854], ["Al", 0.6828, 0.839, 0.5065], ["Si", 0.6341, 0.0536, 0.6381], ["Al", 0.0011, 0.7152, 0.5697], ["Si", 0.6246, 0.6237, 0.9406], ["Al", 0.1724, 0.5573, 0.6152], ["O", 0.1884, 0.544, 0.7734], ["O", 0.9593, 0.4594, 0.4622], ["O", 0.3242, 0.8647, 0.5462], ["O", 0.7459, 0.5363, 0.9491], ["Al", 0.9297, 0.9578, 0.6068], ["O", 0.5539, 0.2038, 0.9632], ["Si", 0.049, 0.8526, 0.6642], ["Al", 0.6586, 0.2676, 0.787], ["Al", 0.937, 0.6094, 0.8989], ["O", 0.8881, 0.1237, 0.7409]]}, "definitions": "The barrier for holes is the channel's valence edge less the insulator's, and that for electrons is the insulator's conduction edge less the channel's. By our own rule, the glass's valence edge passes over one filled level for every 20 anions, which in oxides usually puts it 0.2 to 0.7 eV under the highest, and with nitrogen can put it further. Its conduction edge passes over up to as many empty levels that are spread over fewer than ten atoms.", "notes_on_the_results": {"why_null": "On silicon, melts by this potential put the conduction edges of Al₂O₃, AlN and ZrO₂ 0.9 to 1.7 eV below those from internal photoemission. Si₃Ge wasn't compared, but its faces are mostly silicon, so its barriers are left null too where the cations are mostly Al or mostly Zr."}, "run_times": ["r²SCAN and HSE06 on the channel's crystal in our DFT code (8 atoms): 120 s on 16 vCPUs (Intel Xeon).", "melt, quench and vibrations of the glass with PET-MAD, 6 runs (117 atoms): 1,820 to 1,961 s each on 4 vCPUs (AMD EPYC).", "r²SCAN relaxation of the glass in our DFT code, 6 runs (117 atoms): 81 to 266 s each on 16 vCPUs (AMD EPYC).", "levels of the glass in our DFT code, once with HSE06 and twice with dielectric-dependent PBE0, 6 runs (117 atoms): 115 to 319 s each on 16 vCPUs (AMD EPYC).", "melt and quench of the insulator on the channel with PET-MAD, 10 runs (247 atoms): 1,087 to 2,044 s each on 16 vCPUs (AMD EPYC, Intel Xeon).", "r²SCAN relaxation of the stack in our DFT code, 10 runs (247 atoms): 104 to 274 s each on 16 vCPUs (AMD EPYC, Intel Xeon)."]}